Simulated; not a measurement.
{"formula": "Zr2CSe", "space_group": "R3m", "property": "relaxed structure and formation energy", "method": {"name": "r²SCAN", "program": "dft", "known_error": "On compounds other than oxides and halides in our tests, it missed measured formation enthalpies by 0.06 eV per atom and volumes by 1.6% on average. Its competing phases and elements may have used any of our builds. Put on one zero, their energies agreed within 0.13 meV per atom in nine of ten, but about one magnetic run in fifty ended in another state."}, "notes": ["A learned potential took the relaxation's first steps, and DFT finished it. No distortion of lower symmetry was looked for, except any that an order of spins or orbitals brings, so the crystal may be unstable against one.", "The hull is built from a list of measured and predicted phases of these elements, in the same method. Most of those were relaxed by a learned potential and then loosely by DFT, which in a few left the potential's cell as it was.", "In our tests the cohesive energies of 22 transition metals missed by 0.4 eV per atom on average, and a compound carries its elements' errors in proportion.", "The states at the Fermi level are averaged over about 0.1 eV.", "A label such as Zr1 counts that element's sites, in the structure's order.", "The formation energy is relative to ω-Zr (lower in r²SCAN than its usual form), graphite and trigonal Se."], "caution": "Some of these results are doubtful; see the notes after them.", "values": {"formation_energy_eV_per_atom": -1.368, "energy_above_hull_meV_per_atom": 22, "cohesive_energy_eV_per_atom": 6.75, "band_gap_eV": 0.0, "states_at_fermi_level_per_eV_per_atom": 0.11, "unenhanced_sommerfeld_coefficient_mJ_per_K2_per_mol_of_atoms": 0.26, "density_g_per_cm3": 6.89, "volume_Å3_per_atom": 16.47, "magnetic_order": "none", "dimensions_of_bonding": 3, "is_polar": true, "nearest_neighbours_Å": {"Zr–C": 2.3, "Zr–Se": 2.79}, "neighbours": {"Zr1": "3 C at 2.39 Å, 3 Se at 2.79 Å and 9 Zr (3 at 3.16 and 6 at 3.46 Å) [ZrC₃Se₃ trigonal prism]", "Zr2": "3 C at 2.30 Å, 3 Se at 2.80 Å and 9 Zr (3 at 3.16 and 6 at 3.46 Å) [ZrC₃Se₃ octahedron, angles 76 to 97°]", "C": "6 Zr (3 at 2.30 and 3 at 2.39 Å)", "Se": "6 Zr (3 at 2.79 and 3 at 2.80 Å)"}, "lowest_mixture_of_other_formulas": [{"formula": "ZrC", "space_group": "Fm-3m", "share_of_atoms": 0.5, "formation_energy_eV_per_atom": -1.003, "structure_is_from": "the Materials Project"}, {"formula": "ZrSe", "space_group": "P-6m2", "share_of_atoms": 0.5, "formation_energy_eV_per_atom": -1.554, "structure_is_from": "the Materials Project"}], "energy_above_that_mixture_meV_per_atom": -89}, "measured": ["Measured on Zr2SeC (211 MAX phase, hexagonal, P63/mmc): band gap 0 eV (metallic, no gap)."], "structure": {"cell": {"a": 3.462, "c": 19.038}, "sites": [["Zr", "3a", 0, 0, 0], ["Zr", "3a", 0, 0, 0.2048], ["C", "3a", 0, 0, 0.5982], ["Se", "3a", 0, 0, 0.7685]], "relaxed_in": "r²SCAN", "before_relaxation": {"source": "a calculated one from the Alexandria database", "space_group": "R3m", "cell": {"a": 3.468, "c": 19.164}, "sites": [["Zr", "3a", 0, 0, 0], ["Zr", "3a", 0, 0, 0.2048], ["C", "3a", 0, 0, 0.5991], ["Se", "3a", 0, 0, 0.7685]]}}, "notes_on_the_results": {"notes": ["Through its 3 C and 3 Se, each Zr shares a face with 1 Zr, edges with 9 Zr, and corners with 9 Zr (Zr–C/Se–Zr 138 to 177°).", "The crystal lies 22 meV per atom above another structure of this formula, one built by analogy with a form of Zr₂CS, in space group P6_3/mmc. That structure has a formation energy of −1.390 eV per atom and 16.5 Å³ per atom, and is listed with 8 atoms in its primitive cell. On its own mesh of k-points, that structure's gap is zero in r²SCAN.", "No lower state came from starting with parallel spins.", "It has no gap, as the valence and conduction bands overlap, by at least 0.50 eV."]}, "run_times": {"relaxation_and_ground_state": ["The learned potential PET-MAD, first guess at the structure, which DFT may not use (4 atoms): 10 s on 4 vCPUs (AMD EPYC).", "r²SCAN single point, 4 runs (4 atoms): from 7 s (500 k-points, light settings) to 9 s (500 k-points, spin-polarised, light settings) on 4 vCPUs (Intel Xeon), summing to 32 s.", "r²SCAN relaxation (4 atoms, 578 k-points, 5 steps): 18 s on 4 vCPUs (Intel Xeon).", "r²SCAN relaxation (4 atoms, 4,000 k-points, 5 steps): 15 s on 16 vCPUs (AMD EPYC).", "r²SCAN single point with band energies, 3 runs (4 atoms, 722 k-points): from 7 s (bands at 7 k-points) to 13 s (bands at 319 k-points) on 4 vCPUs, summing to 28 s.", "r²SCAN single point with band energies (4 atoms, 722 k-points, bands at 1,259 k-points): 9 s on 16 vCPUs (AMD EPYC).", "Together these used 12 vCPU-minutes."]}}